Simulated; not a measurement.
{"formula": "BaLaAu2Zn2", "space_group": "P-3m1", "property": "electric field gradients and quadrupole couplings", "method": {"name": "r²SCAN", "program": "dft", "known_error": "These runs use's own PAW data, which differ from the ground state's."}, "notes": ["The gradients are for atoms at rest. Vzz is the tensor's principal value of largest size. A coupling is the size of eQVzz/h, for the isotope's tabulated quadrupole moment Q (Stone, IAEA, INDC(NDS)-0833, 2021).", "Spin–orbit coupling is left out, which can move the gradients at and beside Au. In our tests it moved some heavy elements' by next to nothing, and Bi's in Bi₂Se₃ by over half."], "caution": "Some of these results are doubtful; see the notes after them.", "structure": {"cell": {"a": 4.618, "c": 8.345}, "sites": [["Ba", "1a", 0, 0, 0], ["La", "1b", 0, 0, 0.5], ["Au", "2d", "1/3", "2/3", 0.2833], ["Zn", "2d", "1/3", "2/3", 0.7207]], "relaxed_in": "r²SCAN", "starting_structure": "a calculated one from the Alexandria database"}, "values": {"sites": {"Ba": {"Vzz_1e21_V_per_m2": -7.74, "asymmetry": 0.0, "isotope": "137Ba", "quadrupole_coupling_size_MHz": 44.2, "highest_NQR_line_MHz": 22.1}, "La": {"Vzz_1e21_V_per_m2": -1.18, "asymmetry": 0.0, "isotope": "139La", "quadrupole_coupling_size_MHz": 5.86, "highest_NQR_line_MHz": 1.26}, "Au": {"Vzz_1e21_V_per_m2": 28.9, "asymmetry": 0.0, "Vzz_axis": "along c", "isotope": "197Au", "quadrupole_coupling_size_MHz": 383, "highest_NQR_line_MHz": 191}, "Zn": {"Vzz_1e21_V_per_m2": 9.0, "asymmetry": 0.0, "isotope": "67Zn", "quadrupole_coupling_size_MHz": 26.5, "highest_NQR_line_MHz": 7.96}}}, "ground_state": {"method": "r²SCAN", "program": "dft", "energy_above_hull_meV_per_atom": 1, "magnetic_order": "none"}, "notes_on_the_results": {"notes": ["By Löwdin's projections in the DFT code, Au's d orbitals hold 9.68 electrons, and dxy + dx²−y² − (dxz + dyz)/2 − dz² is −0.02, with z along the axis of Vzz. These counts move charge from anions to cations, so they compare only between sites with like neighbours, and to about 0.03 electron. A positive imbalance makes Vzz more positive, but uneven p orbitals, which aren't counted, often outweigh it.", "The gradient at Au is less sure than the known error says. Those of linear gold(I) were 11 to 38% too small, and those of square-planar gold(III) up to 1.9 mm/s off, most of all where the measured one is near zero.", "At Ba, La and Zn, a coarser mesh of k-points may change the gradient by up to a quarter, or by 0.04 × 10²¹ V/m² where it is small."]}, "run_times": {"this_property": ["r²SCAN single point with electric field gradients (6 atoms, 3,087 k-points): 2.5 min on 4 vCPUs (Intel Xeon).", "r²SCAN single point with electric field gradients on a coarser k-mesh as a check (6 atoms, 1,536 k-points): 21 s on 4 vCPUs (Intel Xeon).", "r²SCAN single point (6 atoms, 726 k-points): 22 s on 4 vCPUs (AMD EPYC).", "Together these used 13 vCPU-minutes."]}}